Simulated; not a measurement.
{"formula": "Y2AuAl", "space_group": "Amm2", "property": "orbital make-up of the electronic states", "method": {"name": "r²SCAN, with Löwdin's projections of the states", "program": "our DFT code", "known_error": "In our tests on 61 crystals, our DFT code and VASP agreed within 0.05 eV on a centre and 1 point on a share nine times in ten, but another choice of orbitals often changes a share by 10 to 60% of itself, and typically moves a centre by 0.1 eV, or by 0.3 for an early metal's d and 0.7 for a metal's p."}, "notes": ["Our DFT code projects the states on free atoms' orbitals, made orthogonal by Löwdin's method, and our own script averages over energy, so counts and shares are approximate.", "A shell's centre is the mean energy of the middle 80% of its filled states, over all its element's atoms, and its marks are the means around their 10% and 90% points. Its count includes its share of the bonds, so a formally empty shell has one too.", "Energies are from the Fermi level, and states are counted down to −12 eV, or −17 for Y 4d and Al 3p. A shell may have gaps between its marks, so its centre is a mean and needn't be a level. Weight in a distant band can pull a mark far out, and the centre too.", "Densities of states are of both spins, and are converged to about 5%, except beside narrow peaks and in dips. Those at the Fermi level are averaged over about 0.1 eV, so beside a steep edge they take in its tail.", "The rest of the states lies in shells that aren't named, such as most elements' outer s, or in no orbital, as between the atoms. Most metals' empty p shells aren't projected on, so their neighbours' counts and shares take in part of that weight.", "The d shell of Y is wide enough to take in part of the neighbours' states, so its weight in the filled states and at the Fermi level can be too high.", "These states are calculated without spin–orbit coupling, which would split Au 5d."], "structure": {"cell": {"a": 4.469, "b": 3.874, "c": 11.248}, "sites": [["Y", "2a", 0, 0, 0], ["Y", "2b", 0.5, 0, 0.2931], ["Au", "2a", 0, 0, 0.7214], ["Al", "2b", 0.5, 0, 0.5747]], "relaxed_in": "r²SCAN", "starting_structure": "a calculated one from the Alexandria database"}, "values": {"filled_shells": {"Y 4d": {"electrons_per_atom": 2.0, "centre_eV": -1.88, "lower_mark_eV": -5.4, "upper_mark_eV": -0.2}, "Au 5d": {"electrons_per_atom": 9.5, "centre_eV": -5.11, "lower_mark_eV": -5.5, "upper_mark_eV": -4.4}, "Al 3p": {"electrons_per_atom": 2.6, "centre_eV": -1.84, "lower_mark_eV": -5.3, "upper_mark_eV": -0.3}}, "states_at_the_fermi_level_per_eV_per_atom": 0.69, "mean_states_per_eV_per_atom_in_ranges_from_the_fermi_level": {"−1.5 to 0 eV": 0.73, "−0.3 to 0 eV": 0.75, "0 to 0.3 eV": 0.69, "0 to 1.5 eV": 0.79}, "shares_at_the_fermi_level_percent": {"Y 4d": 65, "Al 3p": 17, "Au 5d": 3, "the rest": 15}, "states_at_the_fermi_level_per_eV_per_atom_of_its_element": {"Y 4d": 0.89, "Au 5d": 0.081, "Al 3p": 0.47}}, "ground_state": {"method": "r²SCAN", "program": "our DFT code", "energy_above_hull_meV_per_atom": 30, "magnetic_order": "none"}, "notes_on_the_results": {"notes": ["Within 1.5 eV of the Fermi level the density of states, per eV and atom and averaged over about 0.1 eV, is highest (0.95) at +0.85 eV. Within 1.5 eV of the Fermi level it is lowest (0.48) at −1.45 eV."]}, "run_times": {"this_property": ["Our DFT code, r²SCAN single point with density of states (4 atoms, 800 k-points, 4,860-point k-mesh for the density of states): 18 s on 16 vCPUs (AMD EPYC)."]}}